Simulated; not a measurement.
{"formula": "Cr2Pd9Au", "space_group": "P4/mmm", "property": "electric field gradients and quadrupole couplings", "method": {"name": "r²SCAN", "program": "our DFT code", "known_error": "These runs use our DFT code's usual PAW data, as the ground state did."}, "notes": ["The gradients are for atoms at rest. Vzz is the tensor's principal value of largest size. A coupling is the size of eQVzz/h, for the isotope's tabulated quadrupole moment Q (Stone, IAEA, INDC(NDS)-0833, 2021). A site's number counts its element's sites in the structure's order.", "Spin–orbit coupling is left out, which can move the gradients at and beside Au. In our tests it moved some heavy elements' by next to nothing, and Bi's in Bi₂Se₃ by over half.", "The gradients are those of the magnetic state, whose order, uneven filling of the orbitals or slight distortion can give a site a gradient or an asymmetry that the structure's symmetry forbids. Where it makes a site's atoms differ, the largest is given. An NQR line leaves out the hyperfine field of that order, which would split it.", "The remaining notes are on the crystal's structure and ground state.", "r²SCAN puts the magnetic metals Cr, Fe and Co too low in energy beside many of their compounds, so one that has been made can seem unstable, most of all where that element is among its competing phases.", "r²SCAN can give a metal moments that are too large, or that the real one lacks, and can choose the wrong order."], "caution": "Some of these results are doubtful; see the notes after them.", "values": {"sites": {"Cr": {"Vzz_1e21_V_per_m2": 0.81, "asymmetry": 0.0, "isotope": "53Cr", "quadrupole_coupling_size_MHz": 2.92, "highest_NQR_line_MHz": 1.46}, "Pd1": {"Vzz_1e21_V_per_m2": 2.17, "asymmetry": 0.0, "isotope": "105Pd", "quadrupole_coupling_size_MHz": 34.7, "highest_NQR_line_MHz": 10.4}, "Pd2": {"Vzz_1e21_V_per_m2": -3.37, "asymmetry": 0.43, "isotope": "105Pd", "quadrupole_coupling_size_MHz": 53.8, "highest_NQR_line_MHz": 15.6}, "Pd3": {"Vzz_1e21_V_per_m2": -3.08, "asymmetry": 0.0, "isotope": "105Pd", "quadrupole_coupling_size_MHz": 49.2, "highest_NQR_line_MHz": 14.8}, "Pd4": {"Vzz_1e21_V_per_m2": 1.46, "asymmetry": 0.58, "isotope": "105Pd", "quadrupole_coupling_size_MHz": 23.3, "highest_NQR_line_MHz": 6.61}, "Au": {"Vzz_1e21_V_per_m2": 2.3, "asymmetry": 0.0, "Vzz_axis": "along c", "isotope": "197Au", "quadrupole_coupling_size_MHz": 30.4, "highest_NQR_line_MHz": 15.2}}}, "structure": {"cell": {"a": 3.913, "c": 11.754}, "sites": [["Cr", "2g", 0, 0, 0.3345], ["Pd", "1c", 0.5, 0.5, 0], ["Pd", "2e", 0, 0.5, 0.5], ["Pd", "2h", 0.5, 0.5, 0.3374], ["Pd", "4i", 0, 0.5, 0.174], ["Au", "1a", 0, 0, 0]], "relaxed_in": "r²SCAN", "starting_structure": "a calculated one from the Alexandria database"}, "ground_state": {"method": "r²SCAN", "program": "our DFT code", "energy_above_hull_meV_per_atom": 1, "magnetic_order": "antiferromagnetic"}, "notes_on_the_results": {"notes": ["By Löwdin's projections in our DFT code, Au's d orbitals hold 9.71 electrons, and dxy + dx²−y² − (dxz + dyz)/2 − dz² is −0.01, with z along the axis of Vzz. These counts move charge from anions to cations, so they compare only between sites with like neighbours, and to about 0.03 electron. A positive imbalance makes Vzz more positive, but uneven p orbitals, which aren't counted, often outweigh it.", "The gradient at Pd1, Pd2, Pd3 and Pd4 is what is left of large parts that cancel. In our repeats of gradients over 0.3 × 10²¹ V/m² that passed our other checks, our DFT code's and VASP's sizes differed by over a quarter at 3 of 36 sites of Pd.", "The gradient at Au is less sure than the known error says. Those of linear gold(I) were 11 to 38% too small, and those of square-planar gold(III) up to 1.9 mm/s off, most of all where the measured one is near zero.", "At Cr, Pd1, Pd2, Pd3 and Pd4, a coarser mesh of k-points may change the gradient by up to a quarter, or by 0.04 × 10²¹ V/m² where it is small."]}, "run_times": {"this_property": ["Our DFT code, r²SCAN single point with electric field gradients (24 atoms, 512 k-points, spin-polarised): 2.3 min on 16 vCPUs (Intel Xeon).", "Our DFT code, r²SCAN single point with electric field gradients on a coarser k-mesh as a check (24 atoms, 294 k-points, spin-polarised): 2.2 min on 16 vCPUs (Intel Xeon).", "Our DFT code, r²SCAN single point (24 atoms, 294 k-points, spin-polarised): 97 s on 16 vCPUs (AMD EPYC).", "Together these used 98 vCPU-minutes."]}}